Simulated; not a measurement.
{"formula": "ZrCrP", "space_group": "I4/mmm", "property": "magnetic ground state among collinear orders", "method": {"name": "r²SCAN", "program": "dft", "known_error": "On metals of V to Ni other than oxides and halides in our tests, it told rightly whether a magnet has a net moment or is an antiferromagnet in 82 of 96, made strong magnets' net moments 14% too large on average, and gave moments to 13 of 22 that have no magnetic order. Its competing phases and elements may have used any of our builds. Put on one zero, their energies agreed within 0.13 meV per atom in nine of ten, but about one magnetic run in fifty ended in another state."}, "notes": ["The moments are spins alone, and a site's is that within a sphere whose radius is about 0.4 of its atom's shortest bond.", "r²SCAN puts the magnetic metals Cr, Fe and Co too low in energy beside many of their compounds, so one that has been made can seem unstable, most of all where that element is among its competing phases.", "Plain r²SCAN's moments in the antiferromagnetic metals that we tested were about right where the measured ones are large, but 1 to 2 μB too high where those are about 2 μB or less. Plain r²SCAN also gives moments, small or large, to many metals that have no magnetic order.", "r²SCAN's large moments on Cr made several metals' volumes over 5% too large in our tests."], "caution": "Some of these results are doubtful; see the notes after them.", "structure": {"cell": {"a": 3.69, "c": 13.632}, "sites": [["Zr", "4e", 0, 0, 0.1746], ["Cr", "4c", 0, 0.5, 0], ["P", "4e", 0, 0, 0.3764]], "relaxed_in": "r²SCAN", "starting_structure": "a calculated one from the Alexandria database"}, "values": {"magnetic_order": "antiferromagnetic", "kind_of_order_is_decided_in_this_method": true, "net_moment_μB_per_formula_unit": 0.0, "site_moments_μB": {"Cr": [2.52, -2.52]}, "list_of_orders": [{"order": "the ground state's order (spins opposed in all of the Cr–Cr pairs at 2.61 Å and all at 6.82 Å)", "energy_meV_per_magnetic_atom": -301}, {"order": "spins opposed in all of the Cr–Cr pairs at 2.61 Å and none at 6.82 Å", "energy_meV_per_magnetic_atom": -285}, {"order": "spins opposed in half of the Cr–Cr pairs at 2.61 Å and none at 6.82 Å", "energy_meV_per_magnetic_atom": -78}, {"order": "spins opposed in half of the Cr–Cr pairs at 2.61 Å and half at 6.82 Å", "energy_meV_per_magnetic_atom": -11.9}, {"order": "parallel spins (1.6 μB on Cr)", "energy_meV_per_magnetic_atom": 0}]}, "ground_state": {"method": "r²SCAN", "program": "dft", "energy_above_hull_meV_per_atom": 56}, "notes_on_the_results": {"notes": ["By their coarse meshes of k-points, the list's energies can be several meV off.", "The crystal's relaxation began in space group Fmm2 with 6 atoms in the primitive cell, and ended within 0.03 Å of the higher symmetry of space group I4/mmm.", "Another structure of this formula, one from the Materials Project in space group Pnma, lies 34 meV per atom below the crystal.", "Spins are opposed in all of the Cr–Cr pairs at 2.61 Å and in none at 3.69 Å. The spins form alternating (101) layers, 1.8 Å apart.", "This is the lowest state found from 22 collinear starts. The list's distances and energies, per Cr, are from rougher runs with fewer k-points, on one structure close to the final one. With the two compared states relaxed and with the full k-points, this state lies 232 meV per Cr below parallel spins. The list leaves out further states, from +9.9 up.", "Parallel spins gain 14.3 meV per Cr by a distortion that changes the crystal's symmetry, to which an opposed start led. No other order was obtained there."]}}